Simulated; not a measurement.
{"material": "amorphous Si₉₁Zr₉ oxide", "nominal_atomic_percent": {"O": 66.67, "Si": 30.33, "Zr": 3.0}, "how_its_cells_were_made": "The learned potential PET-MAD-S 1.6 cooled 6 melts of about 99 atoms (starting temperature 4200 to 4500 K) at 92 to 99 K/ps, with its pressure corrected to DFT's, to 45% of their starting temperature, and then to 300 K in a few ps. VASP, in r²SCAN+rVV10 without spin, then relaxed each glass's atoms and volume at 0 K. Springs kept the hot anions from pairing. So fast a quench leaves more disorder than a real glass has, and the composition may really crystallise or unmix.", "cell": "Number 4 of 6. One cell's values scatter about the glass's.", "atoms_in_the_cell": {"O": 66, "Si": 30, "Zr": 3}, "structure": {"method": "A learned potential's quench, last relaxed in r²SCAN+rVV10 by our DFT code.", "cubic_cell_side_angstrom": 11.604, "positions_angstrom": {"O": [[6.24, 3.32, 3.79], [1.32, 10.76, 8.03], [5.58, 0.56, 9.7], [5.21, 7.18, 3.19], [3.73, 7.78, 11.16], [8.26, 2.27, 5.12], [7.67, 1.38, 2.75], [8.32, 2.98, 7.58], [4.96, 5.6, 10.27], [8.9, 10.95, 1.74], [3.77, 0.08, 6.68], [3.32, 5.33, 3.06], [6.03, 7.74, 0.74], [10.58, 2.25, 6.41], [3.16, 7.18, 4.97], [9.74, 9.55, 11.37], [4.16, 10.43, 3.88], [6.05, 3.19, 10.37], [9.87, 8.53, 2.14], [9.55, 3.84, 0.72], [7.55, 5.28, 6.16], [11.22, 1.03, 8.63], [1.53, 2.11, 7.07], [5.94, 3.24, 6.44], [4.29, 9.65, 1.36], [3.11, 8.99, 6.94], [4.29, 6.6, 7.35], [5.86, 10.11, 8.06], [3.87, 1.81, 11.16], [8.12, 9.89, 9.29], [3.61, 3.1, 1.75], [9.63, 4.99, 9.75], [7.73, 6.74, 2.34], [11.45, 3.61, 2.09], [3.57, 10.36, 9.23], [8.52, 10.92, 4.29], [10.68, 9.97, 9.02], [0.19, 4.02, 10.94], [2.57, 6.0, 9.59], [3.85, 2.89, 5.09], [5.04, 5.32, 5.03], [6.43, 10.66, 2.57], [8.8, 3.78, 3.2], [10.15, 5.9, 2.6], [0.78, 11.32, 10.58], [1.71, 8.43, 9.11], [9.43, 6.7, 0.3], [9.3, 7.62, 9.6], [1.93, 0.95, 1.08], [5.59, 9.68, 10.67], [7.43, 5.67, 10.67], [11.5, 3.68, 8.38], [11.14, 1.61, 0.3], [5.49, 5.2, 1.58], [8.05, 9.58, 6.63], [6.38, 11.37, 5.6], [3.1, 5.35, 0.46], [0.12, 6.19, 9.22], [5.67, 8.37, 5.73], [8.73, 0.41, 6.78], [7.01, 7.73, 8.18], [4.16, 2.5, 8.63], [4.4, 0.62, 1.9], [1.7, 6.75, 7.16], [6.54, 4.83, 8.38], [11.47, 10.75, 1.35]], "Si": [[5.15, 10.64, 9.44], [0.15, 11.18, 9.08], [6.15, 6.67, 1.95], [7.85, 11.37, 2.87], [7.2, 4.04, 7.12], [11.2, 4.7, 9.57], [9.5, 9.22, 9.83], [5.25, 3.67, 5.02], [6.28, 4.76, 9.98], [3.6, 6.21, 10.79], [4.15, 6.3, 4.04], [9.27, 7.04, 1.86], [4.93, 2.05, 9.96], [7.93, 10.98, 5.8], [0.55, 0.34, 0.46], [3.9, 4.68, 1.69], [0.05, 2.26, 7.63], [3.43, 1.61, 1.09], [7.73, 2.69, 3.67], [2.44, 9.66, 8.33], [3.1, 7.33, 6.58], [4.81, 10.75, 2.45], [9.01, 1.97, 6.49], [8.92, 6.27, 10.45], [1.49, 6.86, 8.77], [11.06, 3.2, 0.52], [4.89, 8.73, 0.18], [10.04, 9.93, 1.29], [7.3, 9.29, 8.04], [9.96, 4.33, 2.25]], "Zr": [[4.79, 10.22, 5.74], [6.18, 6.75, 6.7], [3.46, 1.96, 6.85]]}}, "density": {"method": "The volume that VASP's r²SCAN+rVV10 gave after the learned potential's quench.", "known_error": "It was 4% from the measured density (root mean square) in 45 oxide glasses and dense films.", "caution": "Some of these results are doubtful; see the notes after them.", "g_per_cm3": 2.31, "notes_on_the_results": {"caution": ["In this cell, 10% of the volume lies over 2.2 Å from any atom, where another cell of this glass has 3%. Such holes can put the density, the conductivity and the dielectric constants far under a dense film's."]}}, "thermal_conductivity": {"method": "Calculated by the harmonic theory of Allen and Feldman, in r²SCAN+rVV10 without spin, by our plane-wave PAW DFT code. That relaxed the cell's atoms again at its volume, to 0.003 eV/Å, and found its force constants by perturbation theory, at 500 eV and Γ. They were interpolated to 4×4×4 wavevectors, with the long-ranged forces of the Born charges. A mode's diffusivity sums its couplings to the others by the heat flux, and we gave that sum's delta function a Gaussian's standard deviation of 1.5 meV, which is four spacings of the lower half of the modes. The modes have Bose–Einstein statistics, and the structure is frozen at every temperature. Anharmonicity, the long free paths of sound waves, any electrons' heat and a film's interfaces are left out.", "known_error": "It usually reads low, and it failed its check on films. For about 55 bulk oxide glasses at room temperature, it gave a median 0.8 of the measured value, and 0.65 to 1.1 for eight in ten. About a quarter of those were measured as diffusivities, which we multiplied by our own heat capacities. For 19 oxide and nitride films the median was 0.8 too, but that range was 0.5 to 1.6, and it predicted the changes between one laboratory's films no better than assuming none. In–Zn and In–Ga–Zn oxides read 0.45 to 0.75, and no oxide of Hf or Zr could be checked. Other temperatures are nearly unchecked, and the cold values can be much lower still, as Si₃N₄'s was at 100 K.", "at_300_k_w_per_m_k": 0.816, "along_x_y_and_z_at_300_k_w_per_m_k": [0.71, 1.0, 0.738], "by_temperature_w_per_m_k": {"100 K": 0.416, "150 K": 0.572, "200 K": 0.679, "250 K": 0.757, "300 K": 0.816, "400 K": 0.898, "500 K": 0.949, "600 K": 0.982}}, "dielectric_response": {"method": "Perturbation theory in r²SCAN+rVV10 by our DFT code, on a shifted 2×2×2 mesh, with the ions' part from the harmonic modes at Γ. One soft mode can dominate that part in a cell.", "known_error": "These weren't themselves checked against measurements. In 356 oxide cells both constants were a median 2% above those of a method in VASP, whose static constant erred by about 25% against measured oxides. That one was 1.6 to 1.8 times too high for five of nine films with much La or Zr, and only 0.4 to 0.6 of the four highest measured constants, those of Nb₂O₅, SrTa₂O₆, LaLuO₃ and a bismuth borate.", "electronic_dielectric_constant": 2.2, "static_dielectric_constant": 4.1, "mean_born_charges_e": {"O": -1.65, "Si": 3.21, "Zr": 4.21}}, "run_times": ["r²SCAN+rVV10 relaxation, perturbation theory with a field and Allen–Feldman sums in our DFT code (99 atoms): 796 s on 16 vCPUs (AMD EPYC)."]}